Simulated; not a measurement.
{"formula": "MnFe5", "space_group": "Amm2", "property": "surface energy and work function", "of": {"face": "(1 0 2)", "terminations": ["MnFe, with Fe at 1.17 Å beneath it as cut", "2 Fe, with Fe at 1.19 Å beneath it as cut"]}, "method": {"name": "r²SCAN on a slab", "program": "dft", "known_error": "In our r²SCAN tests on four faces of Fe and Ni, work functions were 0.25 to 1.0 eV too low, and Fe's mean surface energy matched measurement; other magnets' are untested."}, "notes": ["Those differ slightly, which adds to the error of any difference between the runs, and can by itself fail a check.", "The slab was started in the crystal's magnetic order, and no other was tried at the face.", "The surface stress is rough: in our test on one face of a metal, it went from 0.8 to 1.9 N/m with the mesh and the thickness.", "The moments are sizes, for each element's outermost atoms, however deep those lie. Each is within a sphere whose radius is about 0.4 of its atom's shortest bond, so a change in that bond at the face changes the value by that alone.", "The cut breaks 38.9 Fe–Fe (2.51 to 2.70 Å) and 24.3 Mn–Fe (2.55 to 2.73 Å) bonds per nm², for the two new faces together.", "The slab's two sides differ, so its energy and stress are their means, and any pair of numbers is in the order of the terminations.", "The slab is bare and stoichiometric. A learned potential (PET-OMat) chose its cut and starting positions, from which r²SCAN relaxed it, with its middle held. A reconstruction may have been missed, and no other thickness was tried.", "The remaining notes are on the crystal's structure and ground state.", "r²SCAN puts the magnetic metals Cr, Fe and Co too low in energy beside many of their compounds, so one that has been made can seem unstable, most of all where that element is among its competing phases.", "r²SCAN can give a metal moments that are too large, or that the real one lacks, and can choose the wrong order."], "values": {"mean_surface_energy_J_per_m2": 2.3, "work_function_eV": [3.95, 4.0], "mean_tensile_surface_stress_averaged_over_directions_N_per_m": 0.7, "outer_atoms_move_out_from_slab_middle_A": [{"Fe": -0.15, "Mn": 0.0}, {"Fe": -0.14}], "moment_within_spheres_of_topmost_atoms_μB": [{"Fe": 3.04, "Mn": 3.85}, {"Fe": 3.05, "Mn": 3.5}], "their_moment_within_spheres_in_the_crystal_μB": [{"Fe": 2.95, "Mn": 3.54}, {"Fe": 2.92, "Mn": 3.54}]}, "structure": {"cell": {"a": 4.294, "b": 2.462, "c": 14.309}, "sites": [["Mn", "2a", 0, 0, 0], ["Fe", "2a", 0, 0, 0.3348], ["Fe", "2a", 0, 0, 0.6704], ["Fe", "2b", 0.5, 0, 0.0959], ["Fe", "2b", 0.5, 0, 0.4254], ["Fe", "2b", 0.5, 0, 0.7607]], "relaxed_in": "r²SCAN", "starting_structure": "a calculated one from the Alexandria database", "slab": {"atoms": 24, "thickness_A": 14.7, "surface_cell": {"a": 2.46, "b": 8.43, "gamma": 98.4}}}, "ground_state": {"method": "r²SCAN", "program": "dft", "energy_above_hull_meV_per_atom": 150, "magnetic_order": "ferromagnetic"}, "notes_on_the_results": {"notes": ["Another cut of this face gives 2.34 J/m², as the mean of its two sides."]}, "run_times": {"this_property": ["The learned potential PET-OMat, first guess at the structure, which DFT may not use (6 atoms): 9 s on 4 vCPUs (Intel Xeon).", "The learned potential PET-OMat, screening and relaxations of candidate slabs, 3 runs (at most 96 atoms): from 28 s (1 face) to 3.6 min (13 faces) on 16 vCPUs (AMD EPYC), summing to 4.8 min.", "r²SCAN relaxation in a fixed cell (18 atoms, 75 k-points, spin-polarised, cell with vacuum, 19 steps): 2.1 h on 4 vCPUs (AMD EPYC).", "r²SCAN single point (18 atoms, 176 k-points, spin-polarised, cell with vacuum): 2.1 min on 16 vCPUs (AMD EPYC).", "r²SCAN single point, 4 runs (spin-polarised): from 2.6 min (6 atoms, 2,860 k-points) to 5.5 min (12 atoms, 286 k-points, cell with vacuum) on 4 vCPUs, summing to 15 min.", "r²SCAN relaxation in a fixed cell (12 atoms, 135 k-points, spin-polarised, cell with vacuum, 5 steps): 2.4 min on 4 vCPUs (Intel Xeon Platinum 8488C).", "r²SCAN relaxation in a fixed cell, 3 runs (spin-polarised, cell with vacuum): from 44 s (12 atoms, 135 k-points, 6 steps) to 6.5 min (24 atoms, 75 k-points, 9 steps) on 16 vCPUs (AMD EPYC), summing to 9.6 min.", "r²SCAN single point, 3 runs (spin-polarised, cell with vacuum): from 49 s (12 atoms, 286 k-points) to 3.3 min (24 atoms, 154 k-points) on 16 vCPUs (AMD EPYC), summing to 7.1 min.", "Together these used 16 vCPU-hours.", "These runs were for 5 cuts of its faces together."]}}